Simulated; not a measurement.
{"formula": "Hg2IrF6", "space_group": "P4_2/mnm", "property": "magnetic ordering temperature, exchange couplings and magnons", "method": {"name": "r²SCAN+rVV10 fit to collinear orders' energies, with a classical Monte Carlo", "program": "The DFT code and UppASD 6.0.2", "known_error": "On insulators in our tests, it came within a quarter of the measured ordering temperature for 8 of 17, and was mostly too high."}, "notes": ["These values belong to the calculated collinear order, which may well not be the real one, and another order would have others.", "The couplings are from the energies of collinear orders, with the relaxed crystal held. 10 runs were made, in cells of up to 36 atoms. The k-meshes have 32 to 75 points.", "The Curie–Weiss temperature is much rougher than an ordering temperature, and can have the wrong sign where couplings compete.", "A coupling's neighbours are the number of such pairs that an atom of its first site has, on average.", "With the same couplings, quantum spins S would have mean-field and Curie–Weiss temperatures (S + 1)/S times as large as these classical ones.", "The values leave out spin–orbit coupling.", "The remaining notes are on the crystal's structure and ground state.", "Without a U, the gap in r²SCAN+rVV10 of a compound with moments on an open d shell can be several times too narrow.", "The magnetic orders were compared without spin–orbit coupling, which is strong on Ir, and can change which is lowest.", "r²SCAN+rVV10 can choose the wrong magnetic order, or give one to a crystal that really has none."], "caution": "Some of these results are doubtful; see the notes after them.", "structure": {"cell": {"a": 6.093, "c": 9.493}, "sites": [["Hg", "4e", 0, 0, 0.3658], ["Ir", "2a", 0, 0, 0], ["F", "4f", 0.221, 0.221, 0], ["F", "8j", 0.3518, 0.3518, 0.344]], "relaxed_in": "r²SCAN+rVV10", "starting_structure": "a calculated one from the Alexandria database"}, "values": {"curie_temperature_K": 3.1, "mean_field_temperature_K": 4.1, "curie_weiss_temperature_K": 4.1, "model_keeps_the_order": true, "magnon_bandwidth_meV": 4.5, "spin_wave_stiffness_meV_Å2": 13, "exchange_stiffness_pJ_per_m": 0.03, "mean_spins_with_what_they_induce_μB": {"Ir": 1.0}, "chief_couplings": [{"pair": "Ir–Ir", "distance_Å": 6.09, "neighbours": 4, "J_meV": -0.02}, {"pair": "Ir–Ir", "distance_Å": 6.41, "neighbours": 8, "J_meV": 0.14}]}, "ground_state": {"method": "r²SCAN+rVV10", "program": "dft", "energy_above_hull_meV_per_atom": 82, "magnetic_order": "ferromagnetic", "kind_of_order_is_decided_in_this_method": false}, "notes_on_the_results": {"notes": ["They are fitted to E = −Σ J e·e over pairs of unit vectors, so a positive J favours parallel spins. There are 3 couplings, out to 8.6 Å, which take in those of longer bonds. Of the couplings, 1 is too small to tell from none, and taken as none. The fit has no separate term for one bond within that reach, at 8.62 Å, so its coupling is either missing or taken in by others. The fit misses the energies by 0.02 meV per spin, where those energies span 1.2 meV per spin. So large a misfit could hide weak couplings that matter, so the results are rough.", "All of one atom's couplings add up to: Ir +1.06 meV.", "In the model this order is stable against every small turn, so no spiral, canting or other order lies lower.", "The magnons are from linear spin-wave theory without anisotropy. Their stiffness is the geometric mean of three principal values that run from 9.2 to 25 meV Å².", "The remaining notes are on the crystal's structure and ground state.", "The magnetic order is undecided, since the lowest states are too close to rank with confidence."]}, "run_times": {"this_property": ["r²SCAN+rVV10 single point, 10 runs (spin-polarised): from 5 s (18 atoms, 75 k-points) to 34 s (36 atoms, 45 k-points) on 16 vCPUs, summing to 2.0 min.", "UppASD, classical Heisenberg Monte Carlo temperature scan with the model's ground state and spin waves (2 spins and 12 couplings per cell, supercells of some thousands of spins): 18 s on 16 vCPUs (AMD EPYC).", "Together these used 38 vCPU-minutes."]}}